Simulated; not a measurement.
{"formula": "Zn2In2S5", "space_group": "R3m", "property": "the gap in a hybrid that is tuned to an exact condition in this crystal", "method": {"name": "an optimally tuned hybrid, starting from the crystal as relaxed in r²SCAN+rVV10", "program": "Our DFT code; Quantum ESPRESSO 7.5 and the patched development version 8.0dev_s227 for the tuning; Wannier90 4.0.3", "run_in": "an optimally tuned hybrid with spin–orbit coupling", "in_general": "It is a PBE-based variant of Wing et al.'s hybrid (arXiv:2012.03278). Exact exchange has a share 1/ε∞ at long range. At short range it is tuned until removing an electron from a valence Wannier function costs its level's depth. Elements beyond Ni bring spin–orbit coupling. On 16 simple solids' measured cells, ours missed measured gaps by 0.13 eV on average, 0.4 at worst, allowing for omitted zero-point motion. Quantum ESPRESSO gives the energies, Wannier90 the function, pydefect the images' term and our DFT code the bands. Our own scripts find the share and the function's level and spread, and take spin–orbit coupling and off-mesh edges from a simpler hybrid.", "caveats": ["With r²SCAN's permittivity in place of a hybrid's, this version's gaps lay 0.1 eV under the published method's on average in 16 solids, and 0.3 eV under at most."]}, "notes": ["The crystal as relaxed in r²SCAN+rVV10 was calculated, with no atom moved, in a hybrid based on PBE whose share of exact exchange changes smoothly with the distance between electrons, from one value to another, and is half-way at 1.3 Å. That distance, set by a range parameter of 0.2 per bohr, is held fixed. Quantum ESPRESSO and Wannier90 tuned the share, and our DFT code gave the bands."], "structure": {"cell": {"a": 3.864, "c": 45.492}, "sites": [["Zn", "3a", 0, 0, 0], ["Zn", "3a", 0, 0, 0.1691], ["In", "3a", 0, 0, 0.407], ["In", "3a", 0, 0, 0.585], ["S", "3a", 0, 0, 0.0961], ["S", "3a", 0, 0, 0.2233], ["S", "3a", 0, 0, 0.3522], ["S", "3a", 0, 0, 0.4886], ["S", "3a", 0, 0, 0.951]], "relaxed_in": "r²SCAN+rVV10", "starting_structure": "a calculated one from the Materials Project"}, "values": {"band_gap_by_the_optimally_tuned_hybrid_in_eV": 1.19, "excess_of_the_least_direct_gap_over_the_band_gap_by_the_optimally_tuned_hybrid_in_eV": 0, "tuned_share_of_exact_exchange_at_short_range_in_%": 30.8, "spread_of_the_Wannier_function_that_it's_tuned_on_in_Å²": 2.52}, "notes_on_the_results": {"notes": ["At long range the share is 13.9%, the inverse of the electronic permittivity, which by perturbation theory in r²SCAN is 7.21, the mean of the principal values 6.93, 6.93 and 7.79.", "The share at short range was tuned on a Wannier function of the topmost isolated valence bands (25 per formula unit). Of the functions nearest to S, which make up 93% of the levels near the valence top, it had the highest mean level in a first trial. Its centre is at S, and its spread is 2.52 Å².", "In exact theory, taking an electron out of the highest filled level costs just that level's depth. A solid's bands are too spread out to show whether a hybrid obeys this, so it is asked of the function. In a cell of 63 atoms, with 0.24 eV added for the hole's periodic images, taking the electron out cost 0.09 eV more than the depth at a share of 26%, and within 0.01 eV of the depth at a share of 31%. A straight line through those gives the tuned share, 30.8%. An error of a tenth in the images' term would move that by 1.2 points.", "Band gap in the tuned hybrid, with spin–orbit coupling: 1.19 eV, direct, at Γ. Without the coupling the band gap is 1.21 eV."]}, "run_times": {"this_calculation": ["Our DFT code, r²SCAN DFPT permittivity and Born charges with their ground state (9 atoms, 200 k-points, 200-point k-mesh for the density and further k-points of its own for the field's response): 50 s on 16 vCPUs (Intel Xeon).", "pydefect, image-charge correction: 2 s on 4 vCPUs (AMD EPYC).", "Our DFT code, PBE-based global hybrid single point (9 atoms, 100 k-points): 40 s on 16 vCPUs (AMD EPYC).", "Our DFT code, PBE-based global hybrid single point with band energies (9 atoms, 100 k-points, bands at 1 k-point): 41 s on 16 vCPUs (AMD EPYC).", "Our DFT code, range-separated hybrid single point (9 atoms, 100 k-points): 32 s on 16 vCPUs (AMD EPYC).", "Our DFT code, r²SCAN+SOC single point with band energies (9 atoms, 100 k-points, with a search for the band edges over many further k-points): 23 s on 16 vCPUs (AMD EPYC).", "Our DFT code, PBE-based global hybrid+SOC single point with band energies (9 atoms, 100 k-points, bands at 2 k-points): 7.9 min on 16 vCPUs (AMD EPYC)."]}}